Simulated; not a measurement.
{"formula": "SnF4", "space_group": "I4/mmm", "property": "shifts of the vibrations at Γ with pressure", "method": {"name": "harmonic modes at Γ, from force constants by displacements in r²SCAN+rVV10, in cells with 2% less and more volume, with the shape and atoms relaxed", "program": "The DFT code, with our own scripts for the modes and their slopes", "known_error": "In our tests on 14 insulators without moments, half of 62 measured slopes, all under 10 cm⁻¹ per GPa, were met within 0.4, and nine in ten within 1.1."}, "notes": ["A Grüneisen parameter is −d ln ν/d ln V, and a slope is that times the frequency over the bulk modulus, both at zero pressure and 0 K.", "In our tests, two codes' Grüneisen parameters differed by up to 0.15 for lines above 170 cm⁻¹, and mostly by up to 0.4 for those from 90 to 150, and none under 90 was compared. For a line near 90 cm⁻¹ that pressure softens fast, they were −5.9 and −4.4.", "Polar modes are taken at their transverse frequencies.", "The values leave out spin–orbit coupling.", "The remaining notes are on the crystal's structure and ground state.", "The gap of a halide in r²SCAN+rVV10 is typically 25 to 35% too narrow, by our tests."], "caution": "The crystal's structure or ground state is in some doubt; see the notes after the results.", "values": {"highest_mode_slope_cm-1_per_GPa": 1.6, "highest_mode_gruneisen_parameter": 0.11, "least_gruneisen_parameter_of_modes_from_50_cm-1": -0.6, "modes": [{"frequency_cm-1": 140, "symmetry": "Eu", "allowed_in": "infrared", "gruneisen_parameter": -0.6, "slope_cm-1_per_GPa": -1.8, "kinetic_energy_and_motion": "F 71%, Sn 29%"}, {"frequency_cm-1": 180, "symmetry": "Eu", "allowed_in": "infrared", "gruneisen_parameter": 2.16, "slope_cm-1_per_GPa": 8.6, "kinetic_energy_and_motion": "F 98%"}, {"frequency_cm-1": 199, "symmetry": "B2u", "allowed_in": "neither Raman nor infrared", "gruneisen_parameter": 0.62, "slope_cm-1_per_GPa": 2.7, "kinetic_energy_and_motion": "F 100%"}, {"frequency_cm-1": 222, "symmetry": "A2u", "allowed_in": "infrared", "gruneisen_parameter": 0.1, "slope_cm-1_per_GPa": 0.5, "kinetic_energy_and_motion": "F 82%, Sn 18%"}, {"frequency_cm-1": 228, "symmetry": "Eg", "allowed_in": "Raman", "gruneisen_parameter": 0.99, "slope_cm-1_per_GPa": 5.0, "kinetic_energy_and_motion": "F 100%"}, {"frequency_cm-1": 550, "symmetry": "Eu", "allowed_in": "infrared", "gruneisen_parameter": 0.91, "slope_cm-1_per_GPa": 11.1, "kinetic_energy_and_motion": "F 92%; stretches Sn–F"}, {"frequency_cm-1": 599, "symmetry": "A1g", "allowed_in": "Raman", "gruneisen_parameter": 0.11, "slope_cm-1_per_GPa": 1.4, "kinetic_energy_and_motion": "F 100%; stretches Sn–F"}, {"frequency_cm-1": 676, "symmetry": "A2u", "allowed_in": "infrared", "gruneisen_parameter": 0.11, "slope_cm-1_per_GPa": 1.6, "kinetic_energy_and_motion": "F 79%, Sn 21%; stretches Sn–F"}], "bulk_modulus_GPa": 45, "percent_change_of_axes_for_1_percent_of_volume": {"a": 0.13, "c": 0.73}}, "structure": {"cell": {"a": 4.062, "c": 7.67}, "sites": [["Sn", "2a", 0, 0, 0], ["F", "4c", 0, 0.5, 0], ["F", "4e", 0, 0, 0.2462]], "relaxed_in": "r²SCAN+rVV10", "starting_structure": "a measured one from the Crystallography Open Database"}, "ground_state": {"method": "r²SCAN+rVV10", "program": "dft", "energy_above_hull_meV_per_atom": 0, "magnetic_order": "none"}, "notes_on_the_results": {"notes": ["A separate calculation of its harmonic spectrum, by frozen waves, found no imaginary mode at its own wavevectors.", "The remaining notes are on the crystal's structure and ground state.", "Learned potentials relaxed some other structures of this formula and put them higher, and DFT didn't calculate them, so one may still be lower."]}, "run_times": {"this_property": ["r²SCAN+rVV10 relaxation in a fixed cell, 5 runs (5 atoms, 600 k-points): from 7 s (1 step) to 10 s (3 steps) on 4 vCPUs (AMD EPYC), summing to 39 s.", "r²SCAN+rVV10 finite-difference Γ-point phonons with their ground state, 3 runs (5 atoms, 128 k-points): 16 to 21 s each on 4 vCPUs (AMD EPYC), summing to 55 s.", "Together these used 6.3 vCPU-minutes."]}}